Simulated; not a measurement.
{"material": "amorphous B₆₉Mg₃₁ oxide", "family": "silicate glasses and oxynitrides", "design": {"base": "B", "second": "Mg", "second_percent": 31, "third": null, "third_percent": 0, "fourth": null, "fourth_percent": 0, "nitrogen": 0}, "nominal_atomic_percent": {"B": 29.42, "Mg": 13.22, "O": 57.36}, "method": "One cell of this glass, which learned potentials quenched from the melt and DFT then relaxed. One cell's values scatter about the glass's. Springs kept the hot anions from pairing. So fast a quench leaves more disorder than a real glass has, and the composition may really crystallise or unmix. VASP then calculated the cells in r²SCAN+rVV10 at one k-point, without spin. A cell counts as relaxed if no force is over 0.15 eV/Å. A learned potential proposes how the ions follow a strain or a field, and directions in which it slides are pinned. That can leave one cell's modulus a fifth too high. The moduli are Voigt's averages, an upper bound. Neighbours are counted within 1.32 times the cation's usual distance to its three nearest anions, and their means are over the cations. The mean bond length averages each kind of bond's median. The formation energy is from the elements' crystals and molecules, whose runs had their own cutoff and k-meshes, with no correction. The electrons' responses are plain r²SCAN's. The spectrum is of independent electrons on a finer mesh, with the empty bands raised by HSE06's shift. Tauc's line is fitted where α is 30,000 to 200,000 per cm, and no gap is given where it ends well below the cells' lowest transitions. The index is at 633 nm, from ε∞ in a finite field, with that spectrum's dispersion.", "check_against_measurements": {"summary": "Against measurements on dense films and bulk glasses of oxides and oxynitrides, this method's mean error, and its root-mean-square error in a change, were: density 1% low and 5% (45 cases); Young's modulus 18% low and 21% (29 cases); index 1% high and 3% (34 cases); dielectric constant κ 3% low and 37% (76 cases); Tauc gap 13% low and 23% (31 cases, and 1 with no value). Over amorphous materials of all sorts, they were 1% high and 2% for 50 bond lengths, and 1% high and 13% for 53 coordination numbers. No formation energy or thermal conductivity was compared.", "properties": {"density": {"bar": "met", "least_change_taken_as_resolved": "12%"}, "Young's modulus": {"bar": "missed, with an error in a change of 21% (23% among films), against a bar of 11% and 64% for predicting no change", "least_change_taken_as_resolved": "26%"}, "refractive index": {"bar": "missed, with an error in a change of 4.1% among films, against a bar of 3.5% and 19% for predicting no change", "least_change_taken_as_resolved": "7%"}, "dielectric constant κ": {"bar": "missed, with an error in a change of 37% (45% among films), against a bar of 15% and 90% for predicting no change", "least_change_taken_as_resolved": "57%"}, "Tauc gap": {"bar": "missed, with an error in a change of 23%, against a bar of 9% and 39% for predicting no change", "least_change_taken_as_resolved": "26%"}, "mean bond length": {"bar": "missed, with an error in a change of 2.7% among films, against a bar of 2% and 22% for predicting no change", "least_change_taken_as_resolved": "4%"}, "mean coordination number": {"bar": "missed, with an error in a change of 13% (15% among films), against a bar of 10% and 69% for predicting no change", "least_change_taken_as_resolved": "17%"}}}, "atoms_in_the_cell": {"B": 30, "Mg": 14, "O": 59}, "density_g_per_cm3": 2.347, "youngs_modulus_gpa": 84.248, "mean_coordination": 3.795, "mean_bond_length_angstrom": 1.664, "formation_energy_ev_per_atom": -2.685, "static_dielectric_constant": 5.347, "refractive_index": 1.544, "tauc_gap_ev": 6.895, "bulk_modulus_gpa": 64.137, "shear_modulus_gpa": 32.882, "electronic_dielectric_constant": 2.354, "hse06_gap_between_levels_at_gamma_ev": 6.25, "failures": [], "structure_from_the_learned_potential": {"cubic_cell_side_angstrom": 10.479, "positions_angstrom": {"B": [[7.553, 2.018, 9.433], [9.485, 1.819, 7.808], [9.097, 3.114, 2.587], [0.444, 9.292, 6.403], [1.819, 2.262, 3.98], [8.903, 8.586, 0.153], [6.134, 0.45, 5.676], [3.451, 1.761, 6.989], [4.851, 2.957, 2.731], [0.08, 5.798, 4.495], [2.408, 4.824, 4.449], [7.788, 8.907, 3.67], [3.288, 3.098, 0.842], [2.318, 8.752, 5.019], [7.426, 6.529, 10.422], [0.749, 5.705, 9.587], [4.316, 8.057, 5.825], [4.982, 3.596, 6.81], [0.659, 9.222, 1.087], [5.503, 9.307, 7.542], [3.017, 5.588, 8.633], [0.999, 2.697, 1.656], [3.56, 0.531, 5.0], [8.096, 4.459, 9.469], [5.081, 4.769, 4.554], [5.966, 7.202, 3.97], [2.692, 9.761, 10.43], [0.467, 2.593, 6.059], [3.95, 3.154, 8.953], [5.858, 8.924, 2.245]], "Mg": [[9.274, 0.752, 4.885], [9.748, 4.617, 7.172], [2.576, 0.186, 2.601], [10.43, 8.331, 3.348], [9.786, 5.354, 1.517], [8.061, 5.646, 4.051], [5.125, 0.871, 0.559], [6.896, 1.311, 3.347], [5.929, 5.484, 8.123], [2.737, 7.95, 8.013], [5.093, 8.049, 10.144], [1.341, 3.082, 8.752], [0.136, 10.047, 8.701], [7.446, 10.195, 8.647]], "O": [[0.058, 1.551, 8.605], [7.904, 3.202, 9.997], [5.144, 3.581, 8.212], [3.22, 2.015, 8.325], [9.833, 8.774, 1.163], [3.709, 5.177, 4.601], [0.093, 4.658, 8.975], [7.455, 7.602, 3.977], [6.194, 6.398, 9.928], [2.98, 7.72, 5.608], [6.053, 8.839, 8.652], [8.774, 1.932, 3.123], [8.193, 1.572, 8.243], [1.825, 6.288, 8.779], [4.206, 2.801, 10.33], [10.259, 3.313, 1.672], [5.501, 9.391, 1.046], [2.968, 4.258, 8.944], [6.701, 1.108, 9.903], [1.329, 1.775, 2.598], [1.15, 8.913, 7.497], [3.328, 8.843, 9.689], [8.475, 4.304, 2.71], [5.013, 0.454, 4.911], [1.427, 5.781, 4.732], [5.45, 1.844, 2.215], [9.591, 5.395, 5.385], [3.218, 0.239, 0.733], [3.738, 3.469, 2.054], [5.553, 4.592, 6.108], [6.166, 10.378, 6.982], [4.074, 6.309, 8.227], [5.432, 7.785, 5.201], [1.327, 9.193, 2.242], [5.366, 3.527, 3.85], [8.977, 9.451, 3.921], [10.081, 6.395, 3.318], [0.93, 8.839, 5.115], [3.036, 9.704, 4.364], [7.91, 4.804, 8.173], [6.033, 5.769, 4.046], [9.871, 10.111, 6.534], [1.895, 3.004, 0.607], [7.291, 0.916, 5.209], [8.3, 5.449, 10.463], [4.354, 8.787, 7.012], [1.219, 9.684, 10.387], [3.057, 1.52, 4.081], [1.154, 3.476, 6.749], [8.968, 9.289, 9.484], [4.204, 2.65, 6.261], [9.574, 2.403, 6.548], [0.722, 1.839, 4.95], [7.903, 7.704, 0.486], [0.551, 6.187, 0.314], [5.386, 7.757, 2.764], [6.831, 9.667, 2.974], [1.893, 3.661, 3.958], [3.032, 0.653, 6.353]]}}, "structure_relaxed_by_dft": {"cubic_cell_side_angstrom": 10.44, "positions_angstrom": {"B": [[7.516, 2.009, 9.394], [9.458, 1.816, 7.778], [9.058, 3.092, 2.569], [0.427, 9.262, 6.374], [1.801, 2.249, 3.948], [8.855, 8.563, 0.175], [6.112, 0.47, 5.679], [3.433, 1.751, 6.973], [4.839, 2.932, 2.73], [0.081, 5.795, 4.48], [2.401, 4.803, 4.424], [7.76, 8.886, 3.658], [3.289, 3.096, 0.848], [2.305, 8.716, 4.983], [7.38, 6.503, 10.42], [0.737, 5.694, 9.554], [4.298, 8.013, 5.808], [4.984, 3.578, 6.789], [0.671, 9.171, 1.074], [5.475, 9.267, 7.526], [3.008, 5.571, 8.591], [0.988, 2.676, 1.628], [3.55, 0.53, 4.978], [8.081, 4.452, 9.448], [5.084, 4.73, 4.545], [5.947, 7.167, 3.959], [2.68, 9.741, 10.364], [0.487, 2.592, 6.034], [3.957, 3.146, 8.933], [5.821, 8.899, 2.237]], "Mg": [[9.239, 0.771, 4.868], [9.697, 4.61, 7.151], [2.587, 0.181, 2.578], [10.389, 8.321, 3.312], [9.752, 5.341, 1.521], [8.042, 5.63, 4.042], [5.102, 0.866, 0.545], [6.856, 1.308, 3.351], [5.921, 5.482, 8.085], [2.719, 7.918, 7.976], [5.066, 8.007, 10.111], [1.351, 3.063, 8.739], [0.127, 10.007, 8.665], [7.415, 10.149, 8.612]], "O": [[0.074, 1.548, 8.573], [7.873, 3.192, 9.963], [5.152, 3.569, 8.191], [3.218, 2.001, 8.314], [9.798, 8.739, 1.18], [3.705, 5.132, 4.588], [0.086, 4.629, 8.957], [7.434, 7.574, 3.957], [6.149, 6.349, 9.924], [2.963, 7.683, 5.576], [6.049, 8.763, 8.612], [8.74, 1.907, 3.108], [8.169, 1.559, 8.212], [1.809, 6.267, 8.734], [4.217, 2.804, 10.308], [10.211, 3.292, 1.637], [5.455, 9.363, 1.039], [2.969, 4.246, 8.921], [6.661, 1.096, 9.857], [1.315, 1.747, 2.567], [1.128, 8.858, 7.463], [3.325, 8.822, 9.629], [8.452, 4.286, 2.714], [5.001, 0.457, 4.899], [1.429, 5.769, 4.707], [5.415, 1.809, 2.206], [9.558, 5.385, 5.376], [3.191, 0.273, 0.699], [3.728, 3.469, 2.065], [5.56, 4.57, 6.082], [6.122, 10.366, 6.99], [4.065, 6.294, 8.178], [5.423, 7.735, 5.201], [1.367, 9.127, 2.217], [5.374, 3.482, 3.851], [8.947, 9.434, 3.918], [10.037, 6.386, 3.301], [0.914, 8.824, 5.079], [3.031, 9.668, 4.334], [7.887, 4.813, 8.151], [6.021, 5.733, 4.019], [9.82, 10.094, 6.521], [1.897, 3.003, 0.596], [7.273, 0.936, 5.216], [8.279, 5.439, 0.006], [4.326, 8.759, 6.986], [1.207, 9.643, 10.329], [3.05, 1.525, 4.059], [1.198, 3.456, 6.727], [8.927, 9.255, 9.461], [4.186, 2.643, 6.246], [9.55, 2.429, 6.528], [0.716, 1.825, 4.924], [7.844, 7.691, 0.515], [0.537, 6.196, 0.313], [5.352, 7.73, 2.761], [6.8, 9.644, 2.964], [1.853, 3.654, 3.919], [3.011, 0.645, 6.333]]}}, "run_times": ["melt and quench on the learned potential PET-MAD-S 1.6 (with VASP's single points, to correct its pressure), 6 runs (101 to 103 atoms): 3,315 to 6,963 s each on 4 vCPUs (AMD EPYC).", "r²SCAN+rVV10 relaxation in VASP, 6 runs (101 to 103 atoms): 221 to 2,134 s each on 16 vCPUs (AMD EPYC).", "r²SCAN response to a field in VASP, 4 runs (101 to 103 atoms): 800 to 1,010 s each on 16 vCPUs (AMD EPYC, Intel Xeon).", "r²SCAN+rVV10 force constants in VASP, 4 runs (101 to 103 atoms): 411 to 569 s each on 16 vCPUs (AMD EPYC, Intel Xeon).", "r²SCAN+rVV10 elastic constants in VASP, 6 runs (101 to 103 atoms): 339 to 780 s each on 16 vCPUs (AMD EPYC, Intel Xeon).", "HSE06 levels in VASP, 4 runs (101 to 103 atoms): 109 to 197 s each on 16 vCPUs (AMD EPYC).", "r²SCAN optical spectrum in VASP, 4 runs (101 to 103 atoms): 386 to 818 s each on 16 vCPUs (AMD EPYC, Intel Xeon).", "r²SCAN response to a field in VASP (again, by damped steps, as the Born charges had missed their sum rule) (103 atoms): 845 s on 16 vCPUs (Intel Xeon)."]}